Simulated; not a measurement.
{"material": "amorphous Nb₂Zr₂O₉ on GaN", "family": "amorphous insulators on GaN and silicon carbide", "design": {"channel": "GaN", "host": "Zr", "guest": "Nb", "share": 0.5, "nitrogen": 0}, "what": "one periodic stack of amorphous Nb₂Zr₂O₉ and GaN(0001), with two interfaces", "formula": "Ga120Nb16Zr16H18N120O81", "method": "Quenched from the melt with the learned potential PET-MAD, and partly relaxed in r²SCAN with the channel's inner planes held. The barriers use this stack's line-up, HSE06 edges for the channel, and dielectric-dependent PBE0 edges for the vibrating glass. The channel is two mirrored halves, whose backs are capped with hydrogen and face each other across a gap.", "check_against_measurements": {"summary": "Barriers for holes were compared with 18 photoemission values from three groups, mostly of simple oxides on GaN. A change of insulator within one group's values was 0.63 eV off, against 1.03 eV for predicting no change, but among the metal oxides alone it was hardly better than predicting no change. Barriers for electrons failed the same check (1.6 eV off, no better than no change), and oxynitrides, the interface's own dipole and the other properties are unchecked.", "properties": {"barrier for holes": {"bar": "missed, with an error in a change of 0.63 eV, where 0.5 was allowed and predicting no change gives 1.03", "least_change_taken_as_resolved": "0.65 eV"}}, "failed": {"barrier for electrons": "an error in a change of 1.63 eV, against a bar of 0.50 and 1.60 for predicting no change"}}, "known_limit": "Against 12 measured cases on GaN and SiC, ten of this method's conduction edges were within about 0.8 eV, as often high as low. MgO's was about 3 eV too low, and that of an oxide of Al and Ti 1.5 eV too high. So a change in the barrier for electrons between insulators was no better than predicting none.", "caveats": ["By our own rule, a cell is partly crystallised if its cations' strongest Bragg peak is over half a perfect crystal's. Glassy ones have 0.15 to 0.4 of it, and some lie between.", "The hybrid's gaps of these glasses can miss those of real films by about 2 eV either way. Silica's is 9.9 eV against a measured 8.9 (Afanas'ev and Stesmans, 2000), and MgO's barriers on GaN are 2.3 eV for holes and 0.1 for electrons, against a measured 1.2 and 2.8 (Supardan and colleagues, 2019)."], "against_photoemission": "This very pair wasn't compared. In the check's ZrO₂ on GaN, the insulator's conduction edge over the channel's valence edge is 0.32 eV below one group's measured value, and the barrier for holes is 0.75 eV above one group's measured value. This design may miss by another amount.", "quench_ps": 13.8, "partly_crystallised": false, "strongest_bragg_peak_of_the_cations": 0.26, "barriers_ev": {"electrons": 0.973, "holes": 1.215}, "r2scan_gap_at_one_k_point_ev": 2.414, "largest_force_left_ev_angstrom": 0.091, "structure_from_learned_potential": {"lattice_angstrom": [[9.567, 5.524, 0.0], [-9.567, 5.524, 0.0], [0.0, 0.0, 45.468]], "sites_fractional": [["Ga", 0.9927, 0.4951, 0.6193], ["Ga", 0.1636, 0.8268, 0.6149], ["Ga", 0.9969, 0.994, 0.6164], ["Ga", 0.1622, 0.3286, 0.6161], ["Ga", 0.33, 0.664, 0.6153], ["Ga", 0.3301, 0.1621, 0.6173], ["Ga", 0.499, 0.4979, 0.617], ["Ga", 0.6674, 0.8299, 0.6166], ["Ga", 0.4989, 0.9978, 0.6175], ["Ga", 0.6613, 0.3262, 0.6171], ["Ga", 0.8315, 0.6611, 0.6146], ["Ga", 0.8309, 0.1634, 0.6179], ["N", 0.1605, 0.659, 0.6029], ["N", 0.332, 0.9961, 0.6029], ["N", 0.164, 0.1622, 0.6034], ["N", 0.3311, 0.4961, 0.6024], ["N", 0.4996, 0.8314, 0.6035], ["N", 0.4957, 0.3294, 0.6036], ["N", 0.6637, 0.6628, 0.6024], ["N", 0.8331, 0.9978, 0.6027], ["N", 0.6644, 0.1631, 0.6028], ["N", 0.8271, 0.4919, 0.6023], ["N", 0.9983, 0.829, 0.6017], ["N", 0.9965, 0.3309, 0.6039], ["Ga", 0.1651, 0.6648, 0.5599], ["Ga", 0.3338, 0.9998, 0.56], ["Ga", 0.1665, 0.1661, 0.5601], ["Ga", 0.3333, 0.4993, 0.5598], ["Ga", 0.5004, 0.8336, 0.5601], ["Ga", 0.4998, 0.333, 0.5603], ["Ga", 0.666, 0.6662, 0.5597], ["Ga", 0.8335, 0.0001, 0.56], ["Ga", 0.6667, 0.1664, 0.5601], ["Ga", 0.8327, 0.4984, 0.5599], ["Ga", 0.9998, 0.8331, 0.5593], ["Ga", 0.9992, 0.3333, 0.5606], ["N", 0.0, 0.5, 0.5459], ["N", 0.1667, 0.8333, 0.5459], ["N", 0.0, 0.0, 0.5459], ["N", 0.1667, 0.3333, 0.5459], ["N", 0.3333, 0.6667, 0.5459], ["N", 0.3333, 0.1667, 0.5459], ["N", 0.5, 0.5, 0.5459], ["N", 0.6667, 0.8333, 0.5459], ["N", 0.5, 0.0, 0.5459], ["N", 0.6667, 0.3333, 0.5459], ["N", 0.8333, 0.6667, 0.5459], ["N", 0.8333, 0.1667, 0.5459], ["Ga", 0.0, 0.5, 0.5028], ["Ga", 0.1667, 0.8333, 0.5028], ["Ga", 0.0, 0.0, 0.5028], ["Ga", 0.1667, 0.3333, 0.5028], ["Ga", 0.3333, 0.6667, 0.5028], ["Ga", 0.3333, 0.1667, 0.5028], ["Ga", 0.5, 0.5, 0.5028], ["Ga", 0.6667, 0.8333, 0.5028], ["Ga", 0.5, 0.0, 0.5028], ["Ga", 0.6667, 0.3333, 0.5028], ["Ga", 0.8333, 0.6667, 0.5028], ["Ga", 0.8333, 0.1667, 0.5028], ["N", 0.1667, 0.6667, 0.4888], ["N", 0.3333, 1.0, 0.4888], ["N", 0.1667, 0.1667, 0.4888], ["N", 0.3333, 0.5, 0.4888], ["N", 0.5, 0.8333, 0.4888], ["N", 0.5, 0.3333, 0.4888], ["N", 0.6667, 0.6667, 0.4888], ["N", 0.8333, 1.0, 0.4888], ["N", 0.6667, 0.1667, 0.4888], ["N", 0.8333, 0.5, 0.4888], ["N", 0.0, 0.8333, 0.4888], ["N", 1.0, 0.3333, 0.4888], ["Ga", 0.1667, 0.6667, 0.4457], ["Ga", 0.3333, 1.0, 0.4457], ["Ga", 0.1667, 0.1667, 0.4457], ["Ga", 0.3333, 0.5, 0.4457], ["Ga", 0.5, 0.8333, 0.4457], ["Ga", 0.5, 0.3333, 0.4457], ["Ga", 0.6667, 0.6667, 0.4457], ["Ga", 0.8333, 1.0, 0.4457], ["Ga", 0.6667, 0.1667, 0.4457], ["Ga", 0.8333, 0.5, 0.4457], ["Ga", 0.0, 0.8333, 0.4457], ["Ga", 1.0, 0.3333, 0.4457], ["N", 0.0, 0.5, 0.4316], ["N", 0.1667, 0.8333, 0.4316], ["N", 0.0, 0.0, 0.4316], ["N", 0.1667, 0.3333, 0.4316], ["N", 0.3333, 0.6667, 0.4316], ["N", 0.3333, 0.1667, 0.4316], ["N", 0.5, 0.5, 0.4316], ["N", 0.6667, 0.8333, 0.4316], ["N", 0.5, 0.0, 0.4316], ["N", 0.6667, 0.3333, 0.4316], ["N", 0.8333, 0.6667, 0.4316], ["N", 0.8333, 0.1667, 0.4316], ["Ga", 0.0, 0.5, 0.3886], ["Ga", 0.1667, 0.8333, 0.3886], ["Ga", 0.0, 0.0, 0.3886], ["Ga", 0.1667, 0.3333, 0.3886], ["Ga", 0.3333, 0.6667, 0.3886], ["Ga", 0.3333, 0.1667, 0.3886], ["Ga", 0.5, 0.5, 0.3886], ["Ga", 0.6667, 0.8333, 0.3886], ["Ga", 0.5, 0.0, 0.3886], ["Ga", 0.6667, 0.3333, 0.3886], ["Ga", 0.8333, 0.6667, 0.3886], ["Ga", 0.8333, 0.1667, 0.3886], ["N", 0.1667, 0.6667, 0.3745], ["N", 0.3333, 1.0, 0.3745], ["N", 0.1667, 0.1667, 0.3745], ["N", 0.3333, 0.5, 0.3745], ["N", 0.5, 0.8333, 0.3745], ["N", 0.5, 0.3333, 0.3745], ["N", 0.6667, 0.6667, 0.3745], ["N", 0.8333, 1.0, 0.3745], ["N", 0.6667, 0.1667, 0.3745], ["N", 0.8333, 0.5, 0.3745], ["N", 0.0, 0.8333, 0.3745], ["N", 1.0, 0.3333, 0.3745], ["H", 0.3333, 1.0, 0.3521], ["H", 0.1667, 0.1667, 0.3521], ["H", 0.3333, 0.5, 0.3521], ["H", 0.5, 0.8333, 0.3521], ["H", 0.6667, 0.6667, 0.3521], ["H", 0.6667, 0.1667, 0.3521], ["H", 0.8333, 0.5, 0.3521], ["H", 0.0, 0.8333, 0.3521], ["H", 1.0, 0.3333, 0.3521], ["Ga", 0.0095, 0.5062, 0.0018], ["Ga", 0.1753, 0.8375, 0.0009], ["Ga", 0.0048, 0.0016, 0.0012], ["Ga", 0.1729, 0.337, 0.9992], ["Ga", 0.3398, 0.6689, 0.0023], ["Ga", 0.3401, 0.1724, 0.0019], ["Ga", 0.5097, 0.5087, 0.0013], ["Ga", 0.6717, 0.837, 0.9994], ["Ga", 0.506, 0.0065, 0.9957], ["Ga", 0.6733, 0.3382, 0.0005], ["Ga", 0.8395, 0.6759, 0.0005], ["Ga", 0.8414, 0.1667, 0.9989], ["N", 0.1739, 0.6718, 0.0157], ["N", 0.3418, 0.0056, 0.0137], ["N", 0.1714, 0.1704, 0.0144], ["N", 0.3386, 0.5002, 0.0144], ["N", 0.5057, 0.8409, 0.013], ["N", 0.5078, 0.3395, 0.0151], ["N", 0.6737, 0.6735, 0.0152], ["N", 0.8377, 0.0006, 0.0146], ["N", 0.6743, 0.1697, 0.0123], ["N", 0.8402, 0.5066, 0.014], ["N", 0.0083, 0.8375, 0.0147], ["N", 0.0055, 0.3363, 0.0136], ["Ga", 0.1674, 0.6675, 0.0578], ["Ga", 0.3352, 0.0006, 0.0567], ["Ga", 0.1672, 0.1673, 0.0571], ["Ga", 0.3337, 0.4993, 0.0573], ["Ga", 0.5015, 0.8356, 0.0563], ["Ga", 0.5014, 0.3345, 0.0575], ["Ga", 0.6678, 0.6679, 0.0574], ["Ga", 0.8336, 0.9998, 0.057], ["Ga", 0.6674, 0.1664, 0.056], ["Ga", 0.834, 0.501, 0.057], ["Ga", 0.0011, 0.8338, 0.0573], ["Ga", 0.0005, 0.3332, 0.0567], ["N", 0.0, 0.5, 0.0712], ["N", 0.1667, 0.8333, 0.0712], ["N", 0.0, 0.0, 0.0712], ["N", 0.1667, 0.3333, 0.0712], ["N", 0.3333, 0.6667, 0.0712], ["N", 0.3333, 0.1667, 0.0712], ["N", 0.5, 0.5, 0.0712], ["N", 0.6667, 0.8333, 0.0712], ["N", 0.5, 0.0, 0.0712], ["N", 0.6667, 0.3333, 0.0712], ["N", 0.8333, 0.6667, 0.0712], ["N", 0.8333, 0.1667, 0.0712], ["Ga", 0.0, 0.5, 0.1142], ["Ga", 0.1667, 0.8333, 0.1142], ["Ga", 0.0, 0.0, 0.1142], ["Ga", 0.1667, 0.3333, 0.1142], ["Ga", 0.3333, 0.6667, 0.1142], ["Ga", 0.3333, 0.1667, 0.1142], ["Ga", 0.5, 0.5, 0.1142], ["Ga", 0.6667, 0.8333, 0.1142], ["Ga", 0.5, 0.0, 0.1142], ["Ga", 0.6667, 0.3333, 0.1142], ["Ga", 0.8333, 0.6667, 0.1142], ["Ga", 0.8333, 0.1667, 0.1142], ["N", 0.1667, 0.6667, 0.1283], ["N", 0.3333, 1.0, 0.1283], ["N", 0.1667, 0.1667, 0.1283], ["N", 0.3333, 0.5, 0.1283], ["N", 0.5, 0.8333, 0.1283], ["N", 0.5, 0.3333, 0.1283], ["N", 0.6667, 0.6667, 0.1283], ["N", 0.8333, 1.0, 0.1283], ["N", 0.6667, 0.1667, 0.1283], ["N", 0.8333, 0.5, 0.1283], ["N", 0.0, 0.8333, 0.1283], ["N", 1.0, 0.3333, 0.1283], ["Ga", 0.1667, 0.6667, 0.1714], ["Ga", 0.3333, 1.0, 0.1714], ["Ga", 0.1667, 0.1667, 0.1714], ["Ga", 0.3333, 0.5, 0.1714], ["Ga", 0.5, 0.8333, 0.1714], ["Ga", 0.5, 0.3333, 0.1714], ["Ga", 0.6667, 0.6667, 0.1714], ["Ga", 0.8333, 1.0, 0.1714], ["Ga", 0.6667, 0.1667, 0.1714], ["Ga", 0.8333, 0.5, 0.1714], ["Ga", 0.0, 0.8333, 0.1714], ["Ga", 1.0, 0.3333, 0.1714], ["N", 0.0, 0.5, 0.1854], ["N", 0.1667, 0.8333, 0.1854], ["N", 0.0, 0.0, 0.1854], ["N", 0.1667, 0.3333, 0.1854], ["N", 0.3333, 0.6667, 0.1854], ["N", 0.3333, 0.1667, 0.1854], ["N", 0.5, 0.5, 0.1854], ["N", 0.6667, 0.8333, 0.1854], ["N", 0.5, 0.0, 0.1854], ["N", 0.6667, 0.3333, 0.1854], ["N", 0.8333, 0.6667, 0.1854], ["N", 0.8333, 0.1667, 0.1854], ["Ga", 0.0, 0.5, 0.2285], ["Ga", 0.1667, 0.8333, 0.2285], ["Ga", 0.0, 0.0, 0.2285], ["Ga", 0.1667, 0.3333, 0.2285], ["Ga", 0.3333, 0.6667, 0.2285], ["Ga", 0.3333, 0.1667, 0.2285], ["Ga", 0.5, 0.5, 0.2285], ["Ga", 0.6667, 0.8333, 0.2285], ["Ga", 0.5, 0.0, 0.2285], ["Ga", 0.6667, 0.3333, 0.2285], ["Ga", 0.8333, 0.6667, 0.2285], ["Ga", 0.8333, 0.1667, 0.2285], ["N", 0.1667, 0.6667, 0.2426], ["N", 0.3333, 1.0, 0.2426], ["N", 0.1667, 0.1667, 0.2426], ["N", 0.3333, 0.5, 0.2426], ["N", 0.5, 0.8333, 0.2426], ["N", 0.5, 0.3333, 0.2426], ["N", 0.6667, 0.6667, 0.2426], ["N", 0.8333, 1.0, 0.2426], ["N", 0.6667, 0.1667, 0.2426], ["N", 0.8333, 0.5, 0.2426], ["N", 0.0, 0.8333, 0.2426], ["N", 1.0, 0.3333, 0.2426], ["H", 0.3333, 1.0, 0.265], ["H", 0.1667, 0.1667, 0.265], ["H", 0.3333, 0.5, 0.265], ["H", 0.5, 0.8333, 0.265], ["H", 0.6667, 0.6667, 0.265], ["H", 0.6667, 0.1667, 0.265], ["H", 0.8333, 0.5, 0.265], ["H", 0.0, 0.8333, 0.265], ["H", 1.0, 0.3333, 0.265], ["O", 0.4132, 0.0956, 0.8475], ["O", 0.8068, 0.1363, 0.6574], ["O", 0.8108, 0.3789, 0.7197], ["O", 0.5827, 0.4786, 0.8626], ["O", 0.3027, 0.5129, 0.7135], ["O", 0.4892, 0.3472, 0.8116], ["O", 0.6813, 0.3721, 0.9601], ["Zr", 0.6732, 0.9911, 0.6822], ["O", 0.7878, 0.7893, 0.759], ["O", 0.0035, 0.0035, 0.857], ["O", 0.3721, 0.3896, 0.9155], ["O", 0.8655, 0.6002, 0.86], ["Zr", 0.175, 0.4903, 0.8219], ["O", 0.0877, 0.8299, 0.8626], ["O", 0.6887, 0.8347, 0.6573], ["O", 0.1433, 0.6105, 0.7947], ["O", 0.8246, 0.6527, 0.6548], ["O", 0.1619, 0.8223, 0.6561], ["O", 0.4816, 0.5008, 0.6581], ["Zr", 0.4228, 0.7524, 0.8752], ["O", 0.1615, 0.3153, 0.9582], ["Zr", 0.8681, 0.992, 0.75], ["Nb", 0.7696, 0.0812, 0.885], ["O", 0.511, 0.0081, 0.6585], ["O", 0.0386, 0.3072, 0.8062], ["Zr", 0.216, 0.0675, 0.8658], ["Nb", 0.0576, 0.6176, 0.8736], ["O", 0.537, 0.2785, 0.7134], ["O", 0.2895, 0.2716, 0.8625], ["Nb", 0.5183, 0.1963, 0.8157], ["Nb", 0.4352, 0.6814, 0.7369], ["O", 0.3318, 0.5368, 0.8538], ["O", 0.6803, 0.2063, 0.7928], ["O", 0.2008, 0.0831, 0.816], ["Nb", 0.0281, 0.1674, 0.9367], ["O", 0.8851, 0.4581, 0.9016], ["Zr", 0.8255, 0.796, 0.6833], ["O", 0.0163, 0.4658, 0.8501], ["Nb", 0.2064, 0.6744, 0.9365], ["O", 0.534, 0.7925, 0.7078], ["O", 0.8765, 0.6119, 0.7931], ["O", 0.6717, 0.8238, 0.9596], ["Zr", 0.7836, 0.6076, 0.7525], ["O", 0.0524, 0.7053, 0.9157], ["Zr", 0.841, 0.1729, 0.8024], ["O", 0.0261, 0.0048, 0.9604], ["Zr", 0.6966, 0.3781, 0.8834], ["O", 0.8775, 0.1428, 0.9602], ["O", 0.0651, 0.0653, 0.7583], ["Zr", 0.7974, 0.4717, 0.6821], ["O", 0.8552, 0.6998, 0.9594], ["O", 0.613, 0.5985, 0.7973], ["O", 0.284, 0.7232, 0.741], ["Nb", 0.4451, 0.4324, 0.7756], ["O", 0.817, 0.9608, 0.707], ["O", 0.5322, 0.7815, 0.7727], ["O", 0.5445, 0.7924, 0.8347], ["Zr", 0.7322, 0.5369, 0.8227], ["Nb", 0.9102, 0.8177, 0.8648], ["Nb", 0.4963, 0.3601, 0.9395], ["O", 0.1897, 0.838, 0.9601], ["O", 0.3229, 0.1327, 0.6582], ["Nb", 0.1558, 0.9525, 0.6791], ["O", 0.5123, 0.0316, 0.9558], ["O", 0.0212, 0.5335, 0.9613], ["O", 0.5108, 0.2522, 0.9067], ["O", 0.9762, 0.6282, 0.7392], ["Zr", 0.6852, 0.7252, 0.927], ["O", 0.422, 0.1039, 0.7807], ["O", 0.5119, 0.654, 0.8978], ["O", 0.3113, 0.6402, 0.9628], ["Nb", 0.2226, 0.074, 0.7776], ["O", 0.2754, 0.9956, 0.9038], ["O", 0.7585, 0.6148, 0.7072], ["O", 0.9503, 0.2033, 0.9025], ["O", 0.7718, 0.7491, 0.8348], ["O", 0.5487, 0.9586, 0.8803], ["Nb", 0.6484, 0.7884, 0.8045], ["O", 0.2381, 0.7108, 0.8554], ["O", 0.8041, 0.9726, 0.797], ["O", 0.3245, 0.4843, 0.7911], ["Nb", 0.131, 0.7043, 0.7623], ["O", 0.1651, 0.5615, 0.9034], ["Nb", 0.3226, 0.4971, 0.6733], ["O", 0.6932, 0.3391, 0.8394], ["O", 0.3707, 0.2105, 0.962], ["O", 0.6919, 0.1911, 0.9002], ["O", 0.8882, 0.8012, 0.9066], ["O", 0.6355, 0.311, 0.6586], ["Zr", 0.8586, 0.5357, 0.9399], ["O", 0.3621, 0.8145, 0.9148], ["O", 0.0048, 0.9651, 0.6567], ["O", 0.3271, 0.2587, 0.7594], ["Zr", 0.668, 0.2442, 0.7448], ["O", 0.5178, 0.5592, 0.7438], ["O", 0.9492, 0.4852, 0.6585], ["Zr", 0.091, 0.9063, 0.9297], ["O", 0.5979, 0.0884, 0.7113], ["O", 0.013, 0.8629, 0.706], ["Nb", 0.4134, 0.4503, 0.8761], ["O", 0.7464, 0.9129, 0.8991], ["O", 0.113, 0.0849, 0.9096], ["Nb", 0.4803, 0.1428, 0.6859], ["O", 0.6823, 0.5192, 0.9159], ["O", 0.8171, 0.1465, 0.7563], ["O", 0.3104, 0.0131, 0.7059], ["O", 0.641, 0.4082, 0.764], ["O", 0.7926, 0.1124, 0.8453], ["O", 0.3214, 0.6461, 0.6558], ["Zr", 0.4782, 0.0409, 0.9141], ["O", 0.5395, 0.529, 0.9607], ["O", 0.1758, 0.3388, 0.6571], ["O", 0.1648, 0.8804, 0.7713]]}, "structure_after_r2scan": {"lattice_angstrom": [[9.567, 5.524, 0.0], [-9.567, 5.524, 0.0], [0.0, 0.0, 45.468]], "sites_fractional": [["Ga", 0.9916, 0.4967, 0.6198], ["Ga", 0.1625, 0.8281, 0.615], ["Ga", 0.9966, 0.9961, 0.6159], ["Ga", 0.1615, 0.3302, 0.6162], ["Ga", 0.329, 0.6653, 0.6153], ["Ga", 0.329, 0.1634, 0.6167], ["Ga", 0.4977, 0.4991, 0.6171], ["Ga", 0.6658, 0.8316, 0.6169], ["Ga", 0.4977, 0.9996, 0.6175], ["Ga", 0.6609, 0.3285, 0.6177], ["Ga", 0.8311, 0.6637, 0.6148], ["Ga", 0.8298, 0.1643, 0.6181], ["N", 0.1594, 0.6602, 0.603], ["N", 0.3308, 0.9972, 0.6028], ["N", 0.1636, 0.1643, 0.6031], ["N", 0.3303, 0.4976, 0.6023], ["N", 0.4984, 0.833, 0.6035], ["N", 0.4955, 0.3308, 0.6036], ["N", 0.6628, 0.6646, 0.6026], ["N", 0.832, 0.999, 0.6027], ["N", 0.6637, 0.1654, 0.603], ["N", 0.8265, 0.4941, 0.6027], ["N", 0.9978, 0.8306, 0.6015], ["N", 0.9954, 0.3324, 0.6041], ["Ga", 0.1648, 0.6649, 0.56], ["Ga", 0.3336, 0.9999, 0.5599], ["Ga", 0.1664, 0.1666, 0.56], ["Ga", 0.3332, 0.4995, 0.5598], ["Ga", 0.5003, 0.8339, 0.5602], ["Ga", 0.4999, 0.3333, 0.5603], ["Ga", 0.6659, 0.6665, 0.5599], ["Ga", 0.8332, 0.0003, 0.5601], ["Ga", 0.6666, 0.1669, 0.5603], ["Ga", 0.8326, 0.4987, 0.5601], ["Ga", 0.9997, 0.8331, 0.5593], ["Ga", 0.9989, 0.3336, 0.5608], ["N", 0.0, 0.5, 0.5459], ["N", 0.1667, 0.8333, 0.5459], ["N", 0.0, 0.0, 0.5459], ["N", 0.1667, 0.3333, 0.5459], ["N", 0.3333, 0.6667, 0.5459], ["N", 0.3333, 0.1667, 0.5459], ["N", 0.5, 0.5, 0.5459], ["N", 0.6667, 0.8333, 0.5459], ["N", 0.5, 0.0, 0.5459], ["N", 0.6667, 0.3333, 0.5459], ["N", 0.8333, 0.6667, 0.5459], ["N", 0.8333, 0.1667, 0.5459], ["Ga", 0.0, 0.5, 0.5028], ["Ga", 0.1667, 0.8333, 0.5028], ["Ga", 0.0, 0.0, 0.5028], ["Ga", 0.1667, 0.3333, 0.5028], ["Ga", 0.3333, 0.6667, 0.5028], ["Ga", 0.3333, 0.1667, 0.5028], ["Ga", 0.5, 0.5, 0.5028], ["Ga", 0.6667, 0.8333, 0.5028], ["Ga", 0.5, 0.0, 0.5028], ["Ga", 0.6667, 0.3333, 0.5028], ["Ga", 0.8333, 0.6667, 0.5028], ["Ga", 0.8333, 0.1667, 0.5028], ["N", 0.1667, 0.6667, 0.4888], ["N", 0.3333, 1.0, 0.4888], ["N", 0.1667, 0.1667, 0.4888], ["N", 0.3333, 0.5, 0.4888], ["N", 0.5, 0.8333, 0.4888], ["N", 0.5, 0.3333, 0.4888], ["N", 0.6667, 0.6667, 0.4888], ["N", 0.8333, 1.0, 0.4888], ["N", 0.6667, 0.1667, 0.4888], ["N", 0.8333, 0.5, 0.4888], ["N", 0.0, 0.8333, 0.4888], ["N", 1.0, 0.3333, 0.4888], ["Ga", 0.1667, 0.6667, 0.4457], ["Ga", 0.3333, 1.0, 0.4457], ["Ga", 0.1667, 0.1667, 0.4457], ["Ga", 0.3333, 0.5, 0.4457], ["Ga", 0.5, 0.8333, 0.4457], ["Ga", 0.5, 0.3333, 0.4457], ["Ga", 0.6667, 0.6667, 0.4457], ["Ga", 0.8333, 1.0, 0.4457], ["Ga", 0.6667, 0.1667, 0.4457], ["Ga", 0.8333, 0.5, 0.4457], ["Ga", 0.0, 0.8333, 0.4457], ["Ga", 1.0, 0.3333, 0.4457], ["N", 0.0, 0.5, 0.4316], ["N", 0.1667, 0.8333, 0.4316], ["N", 0.0, 0.0, 0.4316], ["N", 0.1667, 0.3333, 0.4316], ["N", 0.3333, 0.6667, 0.4316], ["N", 0.3333, 0.1667, 0.4316], ["N", 0.5, 0.5, 0.4316], ["N", 0.6667, 0.8333, 0.4316], ["N", 0.5, 0.0, 0.4316], ["N", 0.6667, 0.3333, 0.4316], ["N", 0.8333, 0.6667, 0.4316], ["N", 0.8333, 0.1667, 0.4316], ["Ga", 0.0, 0.5, 0.3886], ["Ga", 0.1667, 0.8333, 0.3886], ["Ga", 0.0, 0.0, 0.3886], ["Ga", 0.1667, 0.3333, 0.3886], ["Ga", 0.3333, 0.6667, 0.3886], ["Ga", 0.3333, 0.1667, 0.3886], ["Ga", 0.5, 0.5, 0.3886], ["Ga", 0.6667, 0.8333, 0.3886], ["Ga", 0.5, 0.0, 0.3886], ["Ga", 0.6667, 0.3333, 0.3886], ["Ga", 0.8333, 0.6667, 0.3886], ["Ga", 0.8333, 0.1667, 0.3886], ["N", 0.1667, 0.6667, 0.3745], ["N", 0.3333, 1.0, 0.3745], ["N", 0.1667, 0.1667, 0.3745], ["N", 0.3333, 0.5, 0.3745], ["N", 0.5, 0.8333, 0.3745], ["N", 0.5, 0.3333, 0.3745], ["N", 0.6667, 0.6667, 0.3745], ["N", 0.8333, 1.0, 0.3745], ["N", 0.6667, 0.1667, 0.3745], ["N", 0.8333, 0.5, 0.3745], ["N", 0.0, 0.8333, 0.3745], ["N", 1.0, 0.3333, 0.3745], ["H", 0.3333, 1.0, 0.3521], ["H", 0.1667, 0.1667, 0.3521], ["H", 0.3333, 0.5, 0.3521], ["H", 0.5, 0.8333, 0.3521], ["H", 0.6667, 0.6667, 0.3521], ["H", 0.6667, 0.1667, 0.3521], ["H", 0.8333, 0.5, 0.3521], ["H", 0.0, 0.8333, 0.3521], ["H", 1.0, 0.3333, 0.3521], ["Ga", 0.006, 0.5043, 0.0016], ["Ga", 0.1717, 0.8366, 0.0002], ["Ga", 0.0027, 1.0, 0.0005], ["Ga", 0.1695, 0.3348, 0.9992], ["Ga", 0.3368, 0.6676, 0.002], ["Ga", 0.337, 0.1708, 0.0021], ["Ga", 0.5075, 0.5078, 0.0016], ["Ga", 0.6699, 0.837, 0.999], ["Ga", 0.5037, 0.0059, 0.9969], ["Ga", 0.6696, 0.3359, 0.0004], ["Ga", 0.8357, 0.6723, 0.0009], ["Ga", 0.8385, 0.1655, 0.9993], ["N", 0.1711, 0.6709, 0.0153], ["N", 0.3382, 0.0039, 0.0138], ["N", 0.1684, 0.1688, 0.0143], ["N", 0.3359, 0.4991, 0.0142], ["N", 0.5034, 0.839, 0.0129], ["N", 0.5052, 0.3386, 0.0151], ["N", 0.6712, 0.6731, 0.0152], ["N", 0.8364, 0.9996, 0.0144], ["N", 0.6724, 0.1693, 0.0128], ["N", 0.837, 0.5038, 0.0142], ["N", 0.0051, 0.8358, 0.0144], ["N", 0.0035, 0.3354, 0.0136], ["Ga", 0.1671, 0.6676, 0.0576], ["Ga", 0.3344, 0.0001, 0.0568], ["Ga", 0.1666, 0.167, 0.0571], ["Ga", 0.3332, 0.4991, 0.0572], ["Ga", 0.5012, 0.8352, 0.0563], ["Ga", 0.5011, 0.3343, 0.0575], ["Ga", 0.6675, 0.6681, 0.0575], ["Ga", 0.8335, 0.9995, 0.057], ["Ga", 0.6673, 0.1666, 0.0563], ["Ga", 0.8336, 0.5005, 0.0571], ["Ga", 0.0009, 0.8338, 0.0571], ["Ga", 0.0003, 0.3331, 0.0568], ["N", 0.0, 0.5, 0.0712], ["N", 0.1667, 0.8333, 0.0712], ["N", 0.0, 0.0, 0.0712], ["N", 0.1667, 0.3333, 0.0712], ["N", 0.3333, 0.6667, 0.0712], ["N", 0.3333, 0.1667, 0.0712], ["N", 0.5, 0.5, 0.0712], ["N", 0.6667, 0.8333, 0.0712], ["N", 0.5, 0.0, 0.0712], ["N", 0.6667, 0.3333, 0.0712], ["N", 0.8333, 0.6667, 0.0712], ["N", 0.8333, 0.1667, 0.0712], ["Ga", 0.0, 0.5, 0.1142], ["Ga", 0.1667, 0.8333, 0.1142], ["Ga", 0.0, 0.0, 0.1142], ["Ga", 0.1667, 0.3333, 0.1142], ["Ga", 0.3333, 0.6667, 0.1142], ["Ga", 0.3333, 0.1667, 0.1142], ["Ga", 0.5, 0.5, 0.1142], ["Ga", 0.6667, 0.8333, 0.1142], ["Ga", 0.5, 0.0, 0.1142], ["Ga", 0.6667, 0.3333, 0.1142], ["Ga", 0.8333, 0.6667, 0.1142], ["Ga", 0.8333, 0.1667, 0.1142], ["N", 0.1667, 0.6667, 0.1283], ["N", 0.3333, 1.0, 0.1283], ["N", 0.1667, 0.1667, 0.1283], ["N", 0.3333, 0.5, 0.1283], ["N", 0.5, 0.8333, 0.1283], ["N", 0.5, 0.3333, 0.1283], ["N", 0.6667, 0.6667, 0.1283], ["N", 0.8333, 1.0, 0.1283], ["N", 0.6667, 0.1667, 0.1283], ["N", 0.8333, 0.5, 0.1283], ["N", 0.0, 0.8333, 0.1283], ["N", 1.0, 0.3333, 0.1283], ["Ga", 0.1667, 0.6667, 0.1714], ["Ga", 0.3333, 1.0, 0.1714], ["Ga", 0.1667, 0.1667, 0.1714], ["Ga", 0.3333, 0.5, 0.1714], ["Ga", 0.5, 0.8333, 0.1714], ["Ga", 0.5, 0.3333, 0.1714], ["Ga", 0.6667, 0.6667, 0.1714], ["Ga", 0.8333, 1.0, 0.1714], ["Ga", 0.6667, 0.1667, 0.1714], ["Ga", 0.8333, 0.5, 0.1714], ["Ga", 0.0, 0.8333, 0.1714], ["Ga", 1.0, 0.3333, 0.1714], ["N", 0.0, 0.5, 0.1854], ["N", 0.1667, 0.8333, 0.1854], ["N", 0.0, 0.0, 0.1854], ["N", 0.1667, 0.3333, 0.1854], ["N", 0.3333, 0.6667, 0.1854], ["N", 0.3333, 0.1667, 0.1854], ["N", 0.5, 0.5, 0.1854], ["N", 0.6667, 0.8333, 0.1854], ["N", 0.5, 0.0, 0.1854], ["N", 0.6667, 0.3333, 0.1854], ["N", 0.8333, 0.6667, 0.1854], ["N", 0.8333, 0.1667, 0.1854], ["Ga", 0.0, 0.5, 0.2285], ["Ga", 0.1667, 0.8333, 0.2285], ["Ga", 0.0, 0.0, 0.2285], ["Ga", 0.1667, 0.3333, 0.2285], ["Ga", 0.3333, 0.6667, 0.2285], ["Ga", 0.3333, 0.1667, 0.2285], ["Ga", 0.5, 0.5, 0.2285], ["Ga", 0.6667, 0.8333, 0.2285], ["Ga", 0.5, 0.0, 0.2285], ["Ga", 0.6667, 0.3333, 0.2285], ["Ga", 0.8333, 0.6667, 0.2285], ["Ga", 0.8333, 0.1667, 0.2285], ["N", 0.1667, 0.6667, 0.2426], ["N", 0.3333, 1.0, 0.2426], ["N", 0.1667, 0.1667, 0.2426], ["N", 0.3333, 0.5, 0.2426], ["N", 0.5, 0.8333, 0.2426], ["N", 0.5, 0.3333, 0.2426], ["N", 0.6667, 0.6667, 0.2426], ["N", 0.8333, 1.0, 0.2426], ["N", 0.6667, 0.1667, 0.2426], ["N", 0.8333, 0.5, 0.2426], ["N", 0.0, 0.8333, 0.2426], ["N", 1.0, 0.3333, 0.2426], ["H", 0.3333, 1.0, 0.265], ["H", 0.1667, 0.1667, 0.265], ["H", 0.3333, 0.5, 0.265], ["H", 0.5, 0.8333, 0.265], ["H", 0.6667, 0.6667, 0.265], ["H", 0.6667, 0.1667, 0.265], ["H", 0.8333, 0.5, 0.265], ["H", 0.0, 0.8333, 0.265], ["H", 1.0, 0.3333, 0.265], ["O", 0.4241, 0.119, 0.849], ["O", 0.8046, 0.1401, 0.6576], ["O", 0.7904, 0.3926, 0.7216], ["O", 0.5688, 0.4867, 0.863], ["O", 0.3043, 0.5141, 0.7135], ["O", 0.4551, 0.3493, 0.8121], ["O", 0.6713, 0.3645, 0.96], ["Zr", 0.6681, 0.9982, 0.6826], ["O", 0.7739, 0.7964, 0.7606], ["O", 0.0081, 0.0229, 0.8518], ["O", 0.3673, 0.3957, 0.916], ["O", 0.8667, 0.637, 0.8593], ["Zr", 0.1632, 0.5029, 0.8209], ["O", 0.0701, 0.8575, 0.8748], ["O", 0.6834, 0.8407, 0.6575], ["O", 0.1278, 0.6252, 0.7949], ["O", 0.8243, 0.6607, 0.6549], ["O", 0.1565, 0.8242, 0.656], ["O", 0.4789, 0.5027, 0.6579], ["Zr", 0.4016, 0.7524, 0.8773], ["O", 0.1532, 0.3112, 0.9582], ["Zr", 0.8552, 0.9969, 0.7514], ["Nb", 0.7622, 0.0914, 0.8819], ["O", 0.5082, 0.0137, 0.6582], ["O", 0.0312, 0.3213, 0.8052], ["Zr", 0.2137, 0.0749, 0.8662], ["Nb", 0.0443, 0.6395, 0.8738], ["O", 0.5158, 0.2793, 0.714], ["O", 0.275, 0.2791, 0.8637], ["Nb", 0.5092, 0.2163, 0.815], ["Nb", 0.4251, 0.687, 0.7371], ["O", 0.317, 0.5476, 0.8541], ["O", 0.6754, 0.2292, 0.7921], ["O", 0.2116, 0.0803, 0.8165], ["Nb", 0.0183, 0.1627, 0.9372], ["O", 0.8712, 0.4622, 0.8985], ["Zr", 0.8255, 0.8086, 0.683], ["O", 0.0127, 0.4934, 0.8488], ["Nb", 0.1977, 0.6719, 0.9372], ["O", 0.5219, 0.8018, 0.7083], ["O", 0.8649, 0.6295, 0.7916], ["O", 0.6701, 0.8261, 0.9589], ["Zr", 0.7625, 0.6126, 0.7518], ["O", 0.037, 0.696, 0.9169], ["Zr", 0.832, 0.1909, 0.8004], ["O", 0.0212, 0.0032, 0.9596], ["Zr", 0.6788, 0.3769, 0.8819], ["O", 0.8684, 0.141, 0.9603], ["O", 0.0495, 0.0663, 0.7624], ["Zr", 0.7986, 0.485, 0.6824], ["O", 0.8373, 0.6815, 0.9602], ["O", 0.5919, 0.6073, 0.8001], ["O", 0.2626, 0.7112, 0.74], ["Nb", 0.4311, 0.4419, 0.7759], ["O", 0.8078, 0.9639, 0.7079], ["O", 0.5191, 0.7919, 0.7724], ["O", 0.5225, 0.8042, 0.8354], ["Zr", 0.7328, 0.5675, 0.8233], ["Nb", 0.8869, 0.8535, 0.8669], ["Nb", 0.4851, 0.3554, 0.9394], ["O", 0.1769, 0.8327, 0.9594], ["O", 0.32, 0.1369, 0.6577], ["Nb", 0.1542, 0.9574, 0.6786], ["O", 0.5107, 0.0364, 0.9573], ["O", 0.0122, 0.5256, 0.9609], ["O", 0.499, 0.2531, 0.9068], ["O", 0.9614, 0.639, 0.7383], ["Zr", 0.6691, 0.7039, 0.9294], ["O", 0.4256, 0.1237, 0.7784], ["O", 0.5027, 0.6592, 0.8985], ["O", 0.3072, 0.639, 0.9625], ["Nb", 0.2182, 0.0817, 0.7773], ["O", 0.2785, 0.0108, 0.9054], ["O", 0.7511, 0.6281, 0.7066], ["O", 0.9318, 0.1952, 0.903], ["O", 0.765, 0.7726, 0.8336], ["O", 0.5531, 0.9533, 0.886], ["Nb", 0.6286, 0.7988, 0.8059], ["O", 0.227, 0.7453, 0.8579], ["O", 0.7809, 0.9848, 0.7975], ["O", 0.3124, 0.5038, 0.7883], ["Nb", 0.1167, 0.7105, 0.7608], ["O", 0.1683, 0.5747, 0.902], ["Nb", 0.3203, 0.4995, 0.6733], ["O", 0.6853, 0.3642, 0.8372], ["O", 0.3612, 0.2083, 0.9622], ["O", 0.6798, 0.1969, 0.8984], ["O", 0.8672, 0.8025, 0.9105], ["O", 0.6366, 0.3207, 0.6593], ["Zr", 0.8486, 0.5257, 0.9393], ["O", 0.3505, 0.8214, 0.9166], ["O", 0.0032, 0.9718, 0.6561], ["O", 0.3104, 0.2676, 0.7596], ["Zr", 0.6467, 0.25, 0.7458], ["O", 0.5188, 0.5725, 0.7447], ["O", 0.9473, 0.4903, 0.6589], ["Zr", 0.0816, 0.903, 0.9265], ["O", 0.5964, 0.1021, 0.7107], ["O", 0.012, 0.8747, 0.7058], ["Nb", 0.3999, 0.4585, 0.8763], ["O", 0.7628, 0.9178, 0.8832], ["O", 0.0967, 0.0829, 0.9079], ["Nb", 0.4765, 0.1508, 0.6857], ["O", 0.6711, 0.5115, 0.9158], ["O", 0.8065, 0.1553, 0.7556], ["O", 0.3078, 0.013, 0.7049], ["O", 0.6211, 0.4171, 0.7657], ["O", 0.781, 0.1479, 0.8441], ["O", 0.3192, 0.6487, 0.6558], ["Zr", 0.4746, 0.0451, 0.9161], ["O", 0.5362, 0.5296, 0.9609], ["O", 0.173, 0.3412, 0.657], ["O", 0.1708, 0.896, 0.7669]]}, "definitions": "The barrier for holes is the channel's valence edge less the insulator's, and that for electrons is the insulator's conduction edge less the channel's. By our own rule, the glass's valence edge passes over one filled level for every 20 anions, which in oxides usually puts it 0.2 to 0.7 eV under the highest, and with nitrogen can put it further. Its conduction edge passes over up to as many empty levels that are spread over fewer than ten atoms.", "run_times": ["r²SCAN and HSE06 on the channel's crystal (4 atoms): 11 s on 16 vCPUs (Intel Xeon).", "melt, quench and vibrations of the glass with PET-MAD, 6 runs (104 atoms): 1,375 to 3,407 s each on 4 vCPUs (AMD EPYC).", "r²SCAN relaxation of the glass in the DFT code, 6 runs (104 atoms): 131 to 710 s each on 16 vCPUs (AMD EPYC, Intel Xeon).", "levels of the glass in the DFT code, once with HSE06 and twice with dielectric-dependent PBE0, 6 runs (104 atoms): 234 to 483 s each on 16 vCPUs (AMD EPYC, Intel Xeon).", "melt and quench of the insulator on the channel with PET-MAD, 10 runs (281 atoms): 686 to 1,755 s each on 16 vCPUs (AMD EPYC, Intel Xeon).", "r²SCAN relaxation of the stack in the DFT code, 10 runs (371 atoms): 655 to 1,370 s each on 16 vCPUs (Intel Xeon)."]}